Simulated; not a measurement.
{"formula": "MgCrF5", "space_group": "P2_1/c", "property": "refractive index and optical absorption", "method": {"name": "r²SCAN+U by independent particles, moved to HSE06's gap, without excitons, local fields, phonons or spin–orbit coupling", "program": "dft", "known_error": "We have no test on magnets, and in our tests on 54 other crystals with direct gaps over 1.2 eV, it missed the refractive index measured below the gap by 3% on average."}, "notes": ["In a magnet one shift for all transitions is crude, and those within an ion's own shell, which colour many such crystals, are missing.", "The onsets share the error of HSE06's gap. In our tests on 44 magnetic insulators of 3d metals, HSE06 missed the measured gap, mostly an edge of absorption, by 0.7 eV on average, and was usually too wide.", "Coordinates of k are in the reciprocal axes of the conventional cell.", "The remaining notes are on the crystal's structure and ground state.", "In our tests on five chlorides and bromides, the gap in r²SCAN with a U was up to 1.5 eV too narrow. We have tested no fluoride, whose gap may be several eV too narrow.", "r²SCAN+U can choose the wrong magnetic order, or give one to a crystal that really has none."], "caution": "The crystal's structure or ground state is in some doubt; see the notes after the results.", "values": {"refractive_index_at_long_wavelengths": 1.48, "electronic_permittivity": 2.2, "refractive_index_at_589_nm": 1.49, "refractive_index_at_589_nm_by_polarisation": {"along c": 1.48, "perpendicular to the bc plane": 1.49, "along b": 1.5}, "birefringence_at_long_wavelengths": 0.017, "birefringence_at_589_nm": 0.016, "abbe_number": 66, "onset_of_direct_absorption_at_1_per_μm_eV": 5.28, "onset_above_band_gap_eV": 0.39, "onset_of_direct_absorption_at_10_per_μm_eV": 8.44, "direct_absorption_at_589_nm_per_μm": 0, "efficiency_of_an_ideal_solar_cell_0.5_μm_thick_by_direct_absorption_percent": 0.0}, "structure": {"cell": {"a": 5.025, "b": 9.589, "c": 7.275, "beta": 109.16}, "sites": [["Mg", "4e", 0.0214, 0.0099, 0.2287], ["Cr", "4e", 0.399, 0.2425, 0.6233], ["F", "4e", 0.0931, 0.1174, 0.5986], ["F", "4e", 0.1467, 0.1068, 0.0114], ["F", "4e", 0.2857, 0.6402, 0.3391], ["F", "4e", 0.3582, 0.1821, 0.3615], ["F", "4e", 0.3649, 0.593, 0.7719]], "relaxed_in": "r²SCAN+U (U = 1 eV on Cr)", "starting_structure": "a guess, made by putting other elements into a known structure and scaling its cell"}, "ground_state": {"method": "r²SCAN+U", "program": "dft", "energy_above_hull_meV_per_atom": 55, "magnetic_order": "ferromagnetic", "kind_of_order_is_decided_in_this_method": false}, "notes_on_the_results": {"notes": ["Every transition is moved up by 1.76 eV, which makes the least direct gap 4.90 eV, as in HSE06. That is also its band gap.", "The transition across r²SCAN+U's least direct gap, at the zone-boundary point k = (0.5, 0, 0), is forbidden or nearly so: its Kane energy 2|p|²/m is under 0.01 eV. No transition at that point up to 3.0 eV higher has a mean Kane energy of 1 eV.", "Direct absorption that is under 1 per μm, but can still matter in a thick piece, begins at the least direct gap of 4.90 eV.", "Some polarisation reaches 1 per μm at 5.16 eV, and at 6.09 eV all of them do, a spread of 0.92 eV. The first polarisation lies along c and the last perpendicular to the bc plane, 88° apart.", "Up to 12 eV, the mean ε₂, smoothed by 0.1 eV, has peaks of 0.28 at 5.5 eV, 2.6 at 10.0 eV and 1.9 at 11.4 eV.", "The remaining notes are on the crystal's structure and ground state.", "Another structure of this formula, one built by analogy with a form of BaCrF₅, in space group P2_12_12_1, lies 12 meV per atom below the crystal.", "The magnetic order is undecided, since the lowest states are too close to rank with confidence.", "The gap depends on the order: in r²SCAN+U and on the same k-points, another state, with opposed spins and no net moment, has a gap that is 0.10 eV wider."]}, "run_times": {"this_property": ["HSE06 single point with band energies (28 atoms, 24 k-points, bands at 5 k-points, spin-polarised): 65 s on 16 vCPUs (AMD EPYC).", "r²SCAN+U single point with independent-particle optics (28 atoms, 120 k-points, 30-point k-mesh for the optics, 220 bands, k·p interpolation between the k-points, spin-polarised): 55 s on 16 vCPUs (AMD EPYC).", "r²SCAN+U single point with independent-particle optics (28 atoms, 120 k-points, 1 k-point for the optics, 62 empty bands, spin-polarised): 77 s on 16 vCPUs (AMD EPYC).", "Together these used 53 vCPU-minutes."]}}